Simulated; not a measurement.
{"formula": "GdGaO3", "space_group": "R-3c", "property": "refractive index and optical absorption", "method": {"name": "r²SCAN by independent particles, moved to HSE06's gap, without excitons, local fields, phonons or spin–orbit coupling", "program": "dft", "known_error": "We have no test on magnets, and in our tests on 54 other crystals with direct gaps over 1.2 eV, it missed the refractive index measured below the gap by 3% on average."}, "notes": ["In a magnet one shift for all transitions is crude, and those within an ion's own shell, which colour many such crystals, are missing. r²SCAN misplaces the f levels of Gd, so the transitions from or to them are unreliable.", "Coordinates of k are in the reciprocal axes of the conventional cell.", "The remaining notes are on the crystal's structure and ground state.", "The gap in r²SCAN is typically 20 to 30% too narrow, by our tests.", "r²SCAN can choose the wrong magnetic order, or give one to a crystal that really has none."], "caution": "The crystal's structure or ground state is in some doubt; see the notes after the results.", "values": {"refractive_index_at_long_wavelengths": 2.03, "electronic_permittivity": 4.11, "refractive_index_at_589_nm": 2.06, "refractive_index_at_589_nm_by_polarisation": {"across c": 2.08, "along c": 2.01}, "birefringence_at_long_wavelengths": 0.068, "birefringence_at_589_nm": 0.07, "abbe_number": 48, "onset_of_direct_absorption_at_1_per_μm_eV": 5.85, "onset_above_band_gap_eV": 0.01, "onset_of_direct_absorption_at_10_per_μm_eV": 5.96, "direct_absorption_at_589_nm_per_μm": 0, "efficiency_of_an_ideal_solar_cell_0.5_μm_thick_by_direct_absorption_percent": 0.0}, "structure": {"cell": {"a": 5.455, "c": 12.976}, "sites": [["Gd", "6a", 0, 0, 0.25], ["Ga", "6b", 0, 0, 0], ["O", "18e", 0.4154, 0, 0.25]], "relaxed_in": "r²SCAN", "starting_structure": "a calculated one from the Alexandria database"}, "ground_state": {"method": "r²SCAN", "program": "dft", "energy_above_hull_meV_per_atom": 63, "magnetic_order": "antiferromagnetic"}, "notes_on_the_results": {"notes": ["Every transition is moved up by 1.27 eV, which makes the least direct gap 5.85 eV, as in HSE06. That is also its band gap, to within 0.02 eV.", "The transition across r²SCAN's least direct gap, at the zone-boundary point k = (0, 0.5, 1), is weak: its Kane energy 2|p|²/m is 0.14 eV, as a mean over polarisations (0.10 across c and 0.22 along c). That is summed over the 4 transitions within about 0.03 eV of the lowest. No transition at that point up to 3.0 eV higher has a mean Kane energy of 1 eV.", "The polarisations' onsets lie close together: their spread, from where one reaches 1 per μm to where all do, is 0.01 eV.", "Up to 13 eV, the mean ε₂, smoothed by 0.1 eV, has a peak of 7.6 at 9.1 eV.", "The onsets share the error of HSE06's gap. In our tests on crystals other than halides to which it gave 4 to 6 eV, HSE06 missed 14 measured band gaps by 0.4 eV on average, nearly always too narrow, and 28 edges of absorption by as much, either way.", "The remaining notes are on the crystal's structure and ground state.", "Another structure of this formula, one from the Materials Project in space group Pnma, lies 38 meV per atom below the crystal."]}, "run_times": {"this_property": ["HSE06 single point with band energies (10 atoms, 4×4×4 k-mesh, bands at 2 k-points, spin-polarised): 34 s on 16 vCPUs (AMD EPYC).", "r²SCAN single point with independent-particle optics (10 atoms, 7×7×7 k-mesh, 100 bands, k·p interpolation between the k-points, spin-polarised): 98 s on 4 vCPUs (AMD EPYC).", "r²SCAN single point with independent-particle optics (10 atoms, 7×7×7 k-mesh, 1 k-point for the optics, 42 empty bands, spin-polarised): 77 s on 4 vCPUs (AMD EPYC).", "Together these used 21 vCPU-minutes."]}}